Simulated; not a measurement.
{"formula": "RhTi3S6", "space_group": "R-3", "property": "magnetic ground state among collinear orders", "method": {"name": "r²SCAN", "program": "dft", "known_error": "On metals with no moment on V to Ni or in an f shell in our tests, it told rightly whether a magnet has a net moment or is an antiferromagnet in 4 of 7, gave moments to 7 of 18 that have no magnetic order, and made weak magnets' moments several times too large. Its competing phases and elements may have used one too. Put on one zero, their energies agreed within 0.13 meV per atom in nine of ten, but about one magnetic run in fifty ended in another state."}, "values": {"magnetic_order": "none", "kind_of_order_is_decided_in_this_method": true, "net_moment_μB_per_formula_unit": 0.0}, "structure": {"cell": {"a": 5.896, "c": 17.199}, "sites": [["Rh", "3a", 0, 0, 0], ["Ti", "3b", 0, 0, 0.5], ["Ti", "6c", 0, 0, 0.171], ["S", "18f", -0.0012, 0.3364, 0.2504]], "relaxed_in": "r²SCAN", "starting_structure": "a calculated one from the Alexandria database"}, "ground_state": {"method": "r²SCAN", "program": "dft", "energy_above_hull_meV_per_atom": 0}, "notes_on_the_results": {"notes": ["No lower state came from starting with parallel or opposed spins."]}}